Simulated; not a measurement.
{"formula": "ScPtZnIn", "space_group": "F-43m", "property": "relaxed structure and formation energy", "method": {"name": "r²SCAN", "program": "our DFT code", "known_error": "On alloys and other crystals with few anions or none in our tests, it missed measured formation enthalpies by 0.05 eV per atom and volumes by 1.5% on average. Its competing phases and elements may have used any of our builds. Put on one zero, their energies agreed within 0.13 meV per atom in nine of ten, but about one magnetic run in fifty ended in another state."}, "notes": ["A learned potential took the relaxation's first steps, and DFT finished it. No distortion of lower symmetry was looked for, except any that an order of spins or orbitals brings, so the crystal may be unstable against one.", "The values with spin–orbit coupling rest on a further run, with no atom moved. All the others leave it out. In our tests on six compounds, our DFT code and VASP differed by 0.01 eV per atom on average in the coupling's effect on the formation energy.", "The hull is built from a list of measured and predicted phases of these elements, in the same method. Most of those were relaxed by a learned potential and then loosely by DFT, which in a few left the potential's cell as it was.", "In our tests the cohesive energies of 22 transition metals missed by 0.4 eV per atom on average, and a compound carries its elements' errors in proportion.", "The states at the Fermi level are averaged over about 0.1 eV.", "Our list of phases has no other structure of this formula, so none was compared."], "values": {"formation_energy_eV_per_atom": -0.72, "energy_above_hull_meV_per_atom": 71, "cohesive_energy_eV_per_atom": 4.11, "band_gap_eV": 0.0, "states_at_fermi_level_per_eV_per_atom": 0.42, "unenhanced_sommerfeld_coefficient_mJ_per_K2_per_mol_of_atoms": 0.98, "density_g_per_cm3": 9.95, "volume_Å3_per_atom": 17.54, "magnetic_order": "none", "formation_energy_with_spin_orbit_eV_per_atom": -0.706, "band_gap_with_spin_orbit_eV": 0.0, "states_at_fermi_level_with_spin_orbit_per_eV_per_atom": 0.43, "dimensions_of_bonding": 3, "is_polar": false, "nearest_neighbours_Å": {"Pt–In": 2.84, "Sc–Pt": 2.84, "Sc–Zn": 2.84}, "neighbours": {"Sc": "4 Pt at 2.84 Å, 4 Zn at 2.84 Å and 6 In at 3.27 Å", "Pt": "4 In at 2.84 Å, 4 Sc at 2.84 Å and 6 Zn at 3.27 Å", "Zn": "4 Sc at 2.84 Å, 4 In at 2.84 Å and 6 Pt at 3.27 Å", "In": "4 Pt at 2.84 Å, 4 Zn at 2.84 Å and 6 Sc at 3.27 Å"}, "lowest_mixture_of_other_formulas": [{"formula": "Sc3Pt2In3", "space_group": "P-62m", "share_of_atoms": 0.345, "formation_energy_eV_per_atom": -0.958, "structure_is_from": "OQMD"}, {"formula": "ScPtZn", "space_group": "Cmcm", "share_of_atoms": 0.31, "formation_energy_eV_per_atom": -1.015, "structure_is_from": "the Materials Project"}, {"formula": "PtIn2", "space_group": "Fm-3m", "share_of_atoms": 0.181, "formation_energy_eV_per_atom": -0.608, "structure_is_from": "the Materials Project"}, {"formula": "Sc2Zn17", "space_group": "R-3m", "share_of_atoms": 0.164, "formation_energy_eV_per_atom": -0.212, "structure_is_by_analogy": true}], "energy_above_that_mixture_meV_per_atom": 71}, "structure": {"cell": {"a": 6.547}, "sites": [["Sc", "4a", 0, 0, 0], ["Pt", "4c", 0.25, 0.25, 0.25], ["Zn", "4d", 0.75, 0.75, 0.75], ["In", "4b", 0.5, 0.5, 0.5]], "relaxed_in": "r²SCAN", "before_relaxation": {"source": "a calculated one from the Alexandria database", "space_group": "F-43m", "cell": {"a": 6.601}, "sites": [["Sc", "4a", 0, 0, 0], ["Pt", "4c", 0.25, 0.25, 0.25], ["Zn", "4d", 0.75, 0.75, 0.75], ["In", "4b", 0.5, 0.5, 0.5]]}}, "notes_on_the_results": {"notes": ["The formation energy is relative to hcp Sc (ferromagnetic in r²SCAN, unlike the real metal; the moments lower that metal by about 40 meV per Sc atom), fcc Pt, hcp Zn and tetragonal In.", "No lower state came from starting with parallel or opposed spins."]}, "run_times": {"relaxation_and_ground_state": ["The learned potential PET-MAD, first guess at the structure, which DFT may not use (4 atoms): 13 s on 4 vCPUs (AMD EPYC).", "Our DFT code, r²SCAN single point, 8 runs: from 4 s (4 atoms, 5×5×5 k-mesh, spin-polarised) to 16 s (8 atoms, 256 k-points, spin-polarised, light settings) on 4 vCPUs (AMD EPYC), summing to 63 s.", "Our DFT code, r²SCAN relaxation, 2 runs (4 atoms): 7 s (8×8×8 k-mesh, 2 steps) and 15 s (14×14×14 k-mesh, 4 steps) on 4 vCPUs (AMD EPYC).", "Our DFT code, r²SCAN single point with band energies (4 atoms, 9×9×9 k-mesh, bands at 108 k-points): 12 s on 4 vCPUs (AMD EPYC).", "Our DFT code, r²SCAN single point with density of states (4 atoms, 2,000 k-points): 10 s on 4 vCPUs (AMD EPYC).", "Our DFT code, r²SCAN+SOC single point with density of states (4 atoms, 2,000 k-points): 12 s on 16 vCPUs (AMD EPYC).", "Together these used 11 vCPU-minutes."]}}